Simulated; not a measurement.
{"formula": "Rb4CePa3O12", "space_group": "Im-3m", "property": "optical response and colour of a metal", "method": {"name": "r²SCAN", "program": "dft", "known_error": "In our tests on 21 metals, its reflectance near 633 nm missed the measured one by 4 percentage points in the median, but by 19 to 28 in copper, TiN and AuAl₂, and in an earlier test by 38 in VN."}, "notes": ["The spectrum is that of independent particles, without local fields or spin–orbit coupling. The free electrons' damping isn't calculated, but taken as 0.1 eV. The transitions between bands are smeared by 0.1 eV, and their lifetimes, which would smooth peaks and dips, are left out.", "A reflectance is a flat surface's at normal incidence, and the colour is that of its mirror reflection in daylight. They and ε are means over polarisations. The film is free-standing and has that mean ε, and the sunlight is AM1.5G. The sphere is far smaller than the wavelength, and a value for a range is a mean over photon energy.", "The lowest plasmon is taken as the first energy at which ε₁ rises through zero with an ε₂ under 2, or under 5 if that zero is sharp. The strongest peak of energy loss can lie far higher.", "The remaining notes are on the crystal's structure and ground state.", "Few compounds of Pa have been made, so a missing competing phase is likelier than usual.", "r²SCAN leaves the 4f electron of trivalent Ce at the Fermi level, which can make an insulator a metal. A partly filled 4f shell has several states in r²SCAN, and a calculation can end in one that is up to 0.1 eV per atom above the lowest."], "caution": "The crystal's structure or ground state is in some doubt; see the notes after the results.", "structure": {"cell": {"a": 8.773}, "sites": [["Rb", "8c", 0.25, 0.25, 0.25], ["Ce", "2a", 0, 0, 0], ["Pa", "6b", 0, 0.5, 0.5], ["O", "12d", 0.25, 0, 0.5], ["O", "12e", 0.2572, 0, 0]], "relaxed_in": "r²SCAN", "starting_structure": "a calculated one from the Alexandria database"}, "values": {"unscreened_plasma_energy_of_free_electrons_eV": 2.0, "lowest_plasmon_eV": 0.94, "interband_onset_eV": null, "width_of_clear_window_above_plasmon_eV": 0.6, "reflectance_percent": {"450 nm": 16, "550 nm": 11, "633 nm": 9, "650 nm": 8}, "permittivity_at_633_nm": {"ε1": 3.4, "ε2": 0.27}, "interband_ε2": {"0.5 eV": 0.32, "0.75 eV": 0.12, "1 eV": 0.12, "1.25 eV": 0.13, "1.5 eV": 0.79, "2 eV": 0.18, "3 eV": 1.4, "5 eV": 3.7}, "colour_CIELAB": {"L*": 40, "a*": 0, "b*": -12, "C*": 12}, "sunlight_absorbed_by_an_opaque_piece_percent": 83, "daylight_through_a_10_nm_film_percent": 96, "absorption_of_a_small_sphere_in_water_um2_per_um3": {"400 to 700 nm": 1.8, "700 to 1350 nm": 2.8}, "mean_interband_ε2_from_800_to_2500_nm": 0.23}, "ground_state": {"method": "r²SCAN", "program": "dft", "energy_above_hull_meV_per_atom": 40, "magnetic_order": "none"}, "notes_on_the_results": {"notes": ["With the transitions between bands, the lowest plasmon lies at 0.94 eV, where the mean ε₁ rises through zero and ε₂, with the free electrons' part, is 0.58.", "Up to 8 eV, the mean ε₂ of the transitions between bands has 5 peaks, of which the lowest in energy and the most prominent are 1.1 at 1.6 eV, 2.5 at 3.3 eV, 3.6 at 5.0 eV and 5.9 at 6.2 eV. It is already over 1 at 0.3 eV, the lowest energy that is looked at, so no onset is given. But it falls under 1 higher up. Counting only energies below 5 eV, it stays there longest from 1.66 eV, and that stretch ends at 2.89 eV. It stays under 1 from the plasmon up to 1.54 eV, which is a clear window of 0.60 eV.", "Between 0.5 and 5 eV, a small sphere of it in water absorbs with its most prominent peak at 0.72 eV, where its cross-section for each volume is 63 μm² per μm³ and ε is −3.3 + 1.2i. The sphere's plasmon needs ε₁ near −3.5 and a small ε₂.", "Correlation, which makes the electrons of a narrow f band heavier, is left out, so the real plasma energies are probably lower. r²SCAN misplaces the f levels of Ce and Pa, so the transitions from or to them are unreliable.", "The remaining notes are on the crystal's structure and ground state.", "The ground state's Fermi level lies about 0.2 eV below a gap of about 2.1 eV, with 1 hole between them for every 20 atoms. A functional without exact exchange, or a high symmetry, can spread out a carrier that the real crystal traps.", "Spin–orbit coupling takes the ground state's density of states at the Fermi level from 0.39 to 0.21 per eV per atom."]}, "run_times": {"this_property": ["r²SCAN single point with independent-particle optics (20 atoms, 6×6×6 k-mesh, 228 bands, k·p interpolation between the k-points): 3.5 min on 4 vCPUs (Intel Xeon)."]}}